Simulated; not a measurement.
{"formula": "Ti3IrCu2", "space_group": "Cmmm", "property": "magnetic ground state among collinear orders", "method": {"name": "r²SCAN", "program": "dft", "known_error": "On metals with no moment on V to Ni or in an f shell in our tests, it told rightly whether a magnet has a net moment or is an antiferromagnet in 4 of 7, gave moments to 7 of 18 that have no magnetic order, and made weak magnets' moments several times too large. Its competing phases and elements may have used any of our builds. Put on one zero, their energies agreed within 0.13 meV per atom in nine of ten, but about one magnetic run in fifty ended in another state."}, "notes": ["The moments are spins alone, and a site's is that within a sphere whose radius is about 0.4 of its atom's shortest bond.", "A label such as Ti2 counts that element's sites, in the structure's order.", "The values with spin–orbit coupling rest on a further run, with no atom moved and the spins started along c. All the others leave it out.", "r²SCAN can give a metal moments that are too large, or that the real one lacks, and can choose the wrong order."], "caution": "Some of these results are doubtful; see the notes after them.", "values": {"magnetic_order": "antiferromagnetic", "kind_of_order_is_decided_in_this_method": true, "net_moment_μB_per_formula_unit": 0.0, "site_moments_μB": {"Ti2": [0.56, -0.56], "Cu": [0.06, -0.06]}, "with_spin_orbit": {"sizes_of_spin_moments_μB": {"Ti": {"from": 0.0, "to": 0.55}}}, "without_it_on_the_same_k_points": {"sizes_of_spin_moments_μB": {"Ti": {"from": 0.0, "to": 0.55}}}, "list_of_orders": [{"order": "the ground state's order (spins opposed in none of the Ti2–Ti2 pairs at 2.98 Å, none at 3.01 Å and all at 4.58 Å)", "energy_meV_per_magnetic_atom": -11.0}, {"order": "parallel spins", "energy_meV_per_magnetic_atom": 0}, {"order": "spins opposed in half of the Ti2–Ti2 pairs at 2.98 Å, none at 3.01 Å and all at 4.58 Å", "energy_meV_per_magnetic_atom": 8.5}, {"order": "spins opposed in half of the Ti2–Ti2 pairs at 2.98 Å, none at 3.01 Å and none at 4.58 Å", "energy_meV_per_magnetic_atom": 14.0}, {"order": "spins opposed in all of the Ti2–Ti2 pairs at 2.98 Å, none at 3.01 Å and all at 4.58 Å (0.4 μB on Ti)", "energy_meV_per_magnetic_atom": 27}]}, "structure": {"cell": {"a": 4.357, "b": 13.21, "c": 3.012}, "sites": [["Ti", "2a", 0, 0, 0], ["Ti", "4i", 0, 0.3267, 0], ["Ir", "2c", 0.5, 0, 0.5], ["Cu", "4j", 0, 0.158, 0.5]], "relaxed_in": "r²SCAN", "starting_structure": "a calculated one from the Alexandria database"}, "ground_state": {"method": "r²SCAN", "program": "dft", "energy_above_hull_meV_per_atom": 53}, "notes_on_the_results": {"notes": ["By their coarse meshes of k-points, the list's energies can be several meV off.", "Spins are parallel out to 4.36 Å, and opposed in all of the Ti2–Ti2 pairs at 4.58 Å and in none at 5.30 Å. The spins form (010) layers 2.0 to 4.6 Å apart, two up and two down.", "This is the lowest state found from 13 collinear starts. The list's distances and energies, per magnetic atom, are from rougher runs with fewer k-points, on the structure relaxed from parallel spins. With the full k-points, and relaxed only where that promised a gain, this state lies 11.8 meV per magnetic atom below parallel spins. Relaxing this order promised next to no gain, so its structure is the one to which the parallel start relaxed. The list leaves out further states, from +21 up. The atoms that count as magnetic here are 2/3 of the Ti."]}}